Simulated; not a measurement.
{"formula": "CdCr2Se4", "space_group": "Fd-3m", "property": "sound speeds, the Debye temperature, and rough estimates of the thermal conductivity", "method": {"name": "Christoffel's equation for sound, starting from the crystal as relaxed in vdW-DF-cx", "program": "VASP 6.6.1", "run_in": "vdW-DF-cx", "by_quantity": ["Debye temperature, longitudinal speed of sound, transverse speed of sound: vdW-DF-cx, from the elastic constants"], "in_general": "The elastic constants, from strained cells in the ground state's own method, give the speeds and the Debye temperature. Cahill's model gives the conductivity of a glass, and Slack's formula a rough one for the crystal, with no scattering calculated and the anharmonicity guessed from Poisson's ratio. In our test on 51 measured crystals, with r²SCAN's elastic constants, Slack's was typically off by a factor of 2.6, either way. The ground state's own program gives the stresses. Our own scripts fit the elastic constants to them, and apply the published formulas."}, "values": {"longitudinal_sound_speed_of_a_polycrystal_in_km/s": 4.28, "shear_sound_speed_of_a_polycrystal_in_km/s": 2.03, "Debye_mean_of_the_sound_speeds_in_km/s": 2.27, "highest_sound_speed_in_any_direction_in_km/s": 4.51, "lowest_sound_speed_in_any_direction_in_km/s": 1.61, "acoustic_impedance_of_a_polycrystal_in_MRayl": 24.5, "Debye_temperature_from_the_elastic_constants_in_K": 241, "least_lattice_thermal_conductivity_at_300_K_by_Cahill's_model_in_W/(m_K)": 0.56, "lattice_thermal_conductivity_at_300_K_by_Slack's_formula_in_W/(m_K)": 1.1}, "structure": {"origin_choice": 2, "cell": {"a": 10.73}, "sites": [["Cd", "8a", 0.125, 0.125, 0.125], ["Cr", "16d", 0.5, 0.5, 0.5], ["Se", "32e", 0.2651, 0.2651, 0.2651]], "relaxed_in": "vdW-DF-cx", "starting_structure": "a measured one from the Crystallography Open Database"}, "notes_on_the_results": {"notes": ["Sound, from the elastic constants by VASP's vdW-DF-cx: in a polycrystal 4.28 km/s lengthwise and 2.03 in shear, from a bulk modulus of 73.3 GPa, a shear modulus of 23.7 GPa and a density of 5.72 g/cm³. Its acoustic impedance is 24.5 MRayl.", "The three waves' speeds in km/s are 4.03, 2.38 and 2.38 along a. Over all directions they range from 1.61 to 4.51.", "Debye temperature: 241 K, from a mean speed of 2.27 km/s, which is over the single crystal's directions and weights the slowest waves most.", "Cahill's model gives 0.56 W/(m K) at 300 K for the conductivity that its lattice would have as a glass, which is roughly the least that it could have.", "Slack's formula gives 1.1 W/(m K) at 300 K, for 14 atoms in the primitive cell and a Grüneisen parameter of 2.17, which is only guessed from Poisson's ratio, 0.35. No scattering of phonons was calculated."]}, "run_times": {"this_calculation": ["The learned potential PET-OMat, finite-difference Hessian to precondition DFT's relaxation, 3 runs (14 atoms): 10 to 12 s each on 4 vCPUs (AMD EPYC), summing to 33 s.", "VASP, vdW-DF-cx relaxation in a fixed cell for the elastic constants, 3 runs (14 atoms, 8×8×8 k-mesh, spin-polarised): from 15 min (2 steps) to 54 min (3 steps) on 16 vCPUs (AMD EPYC), summing to 1.8 h.", "Together these used 29 vCPU-hours."]}}